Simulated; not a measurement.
{"formula": "Ga2SnGeS6", "space_group": "Fdd2", "property": "an insulator's quasiparticle gap, as photoemission measures it", "method": {"name": "G₀W₀, starting from the crystal as relaxed in r²SCAN+rVV10", "program": "dft", "settings": {"start": "PBE"}, "as_run": ["G₀W₀ from PBE, by the DFT code, on the structure that r²SCAN+rVV10 relaxed in the DFT code, with the screening's full dependence on frequency and without spin–orbit coupling or phonons."], "by_quantity": ["band gap, least direct gap: G₀W₀ from PBE"], "in_general": "One step of many-body perturbation theory corrects a starting functional's band edges for screened exchange and correlation. Excitons, phonons and spin–orbit coupling, which usually lower absorption edges, are left out. Started from r²SCAN it averaged 0.1 eV above 24 simple solids' measured gaps, and started from HSE06 0.3, scattering by 0.2. From r²SCAN, shallow filled d levels left gaps too narrow, by 1.4 eV in CuCl and 0.5 in ZnO, probably partly because our basis is incomplete. The DFT code calculates the quasiparticle levels. Our own scripts extrapolate them in plane waves and k-points, interpolate the corrections onto the crystal's denser bands, and for heavy atoms may estimate spin–orbit coupling from its effect in r²SCAN.", "caveats": ["One step of GW depends on its start. From PBE it usually leaves gaps too narrow, most with shallow filled d levels, or where it more than doubles PBE's gap."]}, "notes": ["G₀W₀ from PBE, by the DFT code, on the structure that r²SCAN+rVV10 relaxed in the DFT code, with the screening's full dependence on frequency and without spin–orbit coupling or phonons."], "caution": "Some of these results are doubtful; see the notes after them.", "structure": {"cell": {"a": 7.167, "b": 45.27, "c": 11.646}, "sites": [["Ga", "16b", 0.0075, 0.1844, 0], ["Ga", "16b", 0.0268, 0.1336, 0.2306], ["Sn", "16b", 0.04, 0.3256, 0.0976], ["Ge", "8a", 0, 0, 0.3129], ["Ge", "8a", 0, 0, 0.8022], ["S", "16b", -0.0021, 0.0397, 0.2031], ["S", "16b", 0.0135, 0.3695, 0.924], ["S", "16b", -0.0049, 0.1441, 0.8933], ["S", "16b", 0.0074, 0.2544, 0.1773], ["S", "16b", 0.0172, 0.0392, 0.6861], ["S", "16b", 0.0923, 0.1809, 0.1857]], "relaxed_in": "r²SCAN+rVV10", "starting_structure": "a calculated one from the Materials Project"}, "values": {"band_gap_by_G₀W₀_from_PBE_in_eV": 2.37, "least_direct_gap_by_G₀W₀_from_PBE_in_eV": 2.37, "excess_of_the_least_direct_gap_over_the_band_gap_by_G₀W₀_from_PBE_in_eV": 0}, "notes_on_the_results": {"notes": ["Band gap by G₀W₀: 2.37 eV, direct, at Γ. Other k-points, in another valley or along a flat band, lie so near an edge in energy that whether the gap is direct is too close to tell. Taken at face value, the valence band is 0.03 eV lower at a point near k = (0.29, 0, 0) than at Γ, and the conduction band is 0.03 eV higher at a point near k = (0, 0, 0.5) than at Γ. Here k is in the reciprocal axes of the conventional cell.", "In PBE, G₀W₀'s two edge states lie 1.21 eV apart. With bare exact exchange in place of PBE's exchange and correlation they would lie 8.3 eV apart, so screening takes back 5.9 eV. The quasiparticles' weights Z are 0.74 at the top and 0.77 at the bottom.", "Convergence: 9 k-points, with the screening and the empty bands cut off at 100 eV, give an unconverged 2.33 eV. Extrapolating the mesh, from 3 and 9 points, changes that by +0.01 eV. Extrapolating the basis, by runs with harder PAW files and cutoffs of up to 260 eV on a coarser mesh, and by a remainder that is fitted to higher cutoffs in small cells, changes it by +0.03 eV. The numerical error is about ±0.05 eV, mostly from the basis.", "Spin–orbit coupling changes r²SCAN's gap by under 0.02 eV."], "on_the_method": {"caveats": ["The numerical error is about ±0.05 eV, mostly from the basis."], "uncertainty_of_the_calculation": {"band gap": "0.05 eV"}}}, "run_times": {"this_calculation": ["G₀W₀@PBE quasiparticle energies with their ground state, 3 runs (40 atoms): from 9.5 min (2 k-points, 2,325 bands, 100 eV screening cutoff) to 34 min (2 k-points, 2,536 bands, 105 eV screening cutoff) on 16 vCPUs (Intel Xeon), summing to 62 min.", "G₀W₀@PBE quasiparticle energies with their ground state, 3 runs (40 atoms): from 24 min (2 k-points, 4,774 bands, 165 eV screening cutoff) to 3.4 h (2 k-points, 9,220 bands, 260 eV screening cutoff) on 60 vCPUs (AMD EPYC), summing to 4.3 h.", "r²SCAN+rVV10 single point with band energies (40 atoms, 15 k-points, bands at 3 k-points): 23 s on 16 vCPUs (Intel Xeon).", "r²SCAN single point (40 atoms, 15 k-points): 49 s on 4 vCPUs (Intel Xeon).", "r²SCAN single point (40 atoms, 45 k-points): 22 s on 16 vCPUs (AMD EPYC).", "r²SCAN single point with band energies, 3 runs (40 atoms, 15 k-points): from 16 s (bands at 7 k-points) to 32 s (bands at 36 k-points) on 16 vCPUs, summing to 79 s.", "r²SCAN single point with band energies (40 atoms, 15 k-points, bands at 1 k-point): 26 s on 4 vCPUs (AMD EPYC).", "r²SCAN+SOC single point with band energies (40 atoms, 15 k-points, with a search for the band edges over many further k-points): 2.2 min on 16 vCPUs (Intel Xeon).", "Together these used 274 vCPU-hours."]}}